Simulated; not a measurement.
{"formula": "PbSe", "space_group": "Fm-3m", "property": "a dopant's or impurity's charge states, levels and formation energy", "of": {"defect": "La on Pb's site"}, "series": ["Guests on Pb's site in PbSe (Fm-3m)", "La on Pb's site in different crystals"], "results": {"r²SCAN+rVV10": {"method": {"name": "r²SCAN+rVV10 supercell at one k-point, searched from several starting structures in PBEsol, corrected for its size, and set against HSE06's band edges, with the energies of the states that are stable or nearly so from a larger supercell of 128 atoms at four k-points", "program": "VASP 6.6.1 for the supercells and the alignment of the band edges, and our DFT code for the host's permittivities, gap in HSE06 and competing phases, with our own scripts for the search, the relaxations and the size correction", "known_error": "As it's run here, 16 levels of single donors were 0.12 eV from measured ones on average, or 39% of their mean depth. It gave no value for 4 more, which may be the harder ones. For impurities of all sorts it missed our pass mark in Ge, since it lacked over a fifth of the levels and it often mistook the change from one guest to another: 29 levels were 24% of the gap off on average, and mostly too high. The tests of the method as it's run here weren't blind: the calculation, and our rules for which values count, were refined after results on those cases had been seen, though nothing was fitted to them. With earlier builds and no larger supercell, a blind test missed our pass mark on 20 donors, whose depths were 0.15 eV from measured ones on average (75% of the mean depth). Formation energies were checked only for 8 interstitial 3d metals in Si, and were 0.43 eV (16%) from measured ones on average, and mostly too low.", "formation_energies": "They are VASP's, all raised by 0.01 eV, which is our DFT code's difference from it on single points at a charge of +1, each with its own elements. That is because VASP's PAW files here are lighter."}, "values": {"host_band_gap_in_HSE06_eV": 0.72, "stable_charges": [1, 0], "further_charges_may_be_stable": true, "transition_levels": [{"charges": "+1/0", "rests_on": "a hydrogen-like model with r²SCAN's band mass", "above_valence_band_eV": 0.72, "below_conduction_band_eV": 0.0, "kind": "shallow donor"}], "formation_energy_with_fermi_level_at_valence_band_top_eV": {"+1": -0.53, "0": 0.19}, "formation_energy_with_fermi_level_in_mid_gap_eV": -0.17, "growth_for_these_energies": {"favours_the_defect": "most", "chemical_potentials_from_elements_at_0_K_eV": {"La": -3.87, "Pb": 0.0}, "in_equilibrium_with": ["elemental Pb", "solid La₂Se₃ (structure by analogy)"]}}, "bader_charges": {"method": "Bader's partition of r²SCAN+rVV10's density in our DFT code, on VASP's structures and spins, in units of e. They are usually much smaller than formal charges.", "by_the_cell's_charge": {"+1": {"guest": 1.83, "atom_that_it_replaces": 0.96, "nearest_neighbours": [{"element": "Se", "count": 6, "mean_charge": -1.03, "in_the_perfect_crystal": -0.96}]}}}, "second_code": {"method": "Our DFT code repeated the stable states in r²SCAN+rVV10 as single points on VASP's structures and spins, with its own PAW files and its own energies of the elements. It then searched each for a lower electronic state, with the spin free and the atoms held. The structures, the band edges, any change in a larger supercell and any hydrogen-like estimate are taken from the first calculation, so those aren't checked.", "formation_energy_from_the_elements_in_mid_gap": {"VASP_eV": -4.04, "dft_eV": -4.04, "difference_as_percent": 0.1}, "search_by_charge": {"+1": "It found no state more than 0.05 eV lower."}}}, "HSE06": {"method": {"name": "HSE06 supercell at one k-point, with the atoms relaxed from where r²SCAN+rVV10 left them after a search in PBEsol, and corrected for its size, with r²SCAN+rVV10's changes of energy in a larger supercell of 128 atoms at four k-points", "program": "Our DFT code, after the semilocal runs in VASP 6.6.1, with our own scripts for the search, the relaxations and the size correction", "known_error": "As it's run here, 19 levels of single donors were 0.10 eV from measured ones on average, or 32% of their mean depth. It gave no value for 1 more, which may be the harder ones. For impurities of all sorts it missed our pass mark in Ge, since it lacked over a fifth of the levels and it often mistook the change from one guest to another: 30 levels were 24% of the gap off on average, and mostly too high. The tests of the method as it's run here weren't blind: the calculation, and our rules for which values count, were refined after results on those cases had been seen, though nothing was fitted to them. With an earlier build of VASP, no larger supercell and the atoms held, a blind test missed our pass mark on 20 donors, whose depths were 0.13 eV from measured ones on average (59% of the mean depth)."}, "values": {"host_band_gap_eV": 0.72, "stable_charges": [1, 0], "further_charges_may_be_stable": true, "transition_levels": [{"charges": "+1/0", "rests_on": "a hydrogen-like model with r²SCAN's band mass", "above_valence_band_eV": 0.72, "below_conduction_band_eV": 0.0, "kind": "shallow donor"}]}}, "DD-RSH-CAM": {"method": {"name": "DD-RSH-CAM supercell at one k-point, with the atoms relaxed from where r²SCAN+rVV10 left them after a search in PBEsol, and corrected for its size, with r²SCAN+rVV10's changes of energy in a larger supercell of 128 atoms at four k-points", "program": "Our DFT code, after the semilocal runs in VASP 6.6.1, with our own scripts for the search, the relaxations and the size correction", "known_error": "As it's run here, 20 levels of single donors were 0.15 eV from measured ones on average, or 50% of their mean depth, and mostly too deep. For impurities of all sorts it missed our pass mark in Ge, since it lacked over a fifth of the levels and it often mistook the change from one guest to another: 30 levels were 23% of the gap off on average, and mostly too high. The tests of the method as it's run here weren't blind: the calculation, and our rules for which values count, were refined after results on those cases had been seen, though nothing was fitted to them. With an earlier build of VASP, no larger supercell and the atoms held, a blind test missed our pass mark on 17 donors, whose depths were 0.19 eV from measured ones on average (79% of the mean depth)."}, "values": {"host_band_gap_eV": 0.54, "stable_charges": [1, 0], "further_charges_may_be_stable": true, "transition_levels": [{"charges": "+1/0", "rests_on": "a hydrogen-like model with r²SCAN's band mass", "above_valence_band_eV": 0.54, "below_conduction_band_eV": 0.0, "kind": "shallow donor"}]}}}, "agreement": "The functionals r²SCAN+rVV10, HSE06 and DD-RSH-CAM agree that this defect can turn positive (a donor level), and that it is stable at a charge of +1 and 0. A level counts here however deep it is, and needn't dope the crystal. Further charges may be stable in each. The one level that can be compared is (+1/0): r²SCAN+rVV10, HSE06 and DD-RSH-CAM make it shallow by the same hydrogen-like model, and differ by under 1% of the gap. These results aren't independent: the hybrids start from r²SCAN+rVV10's structures and spins, or from each other's, and try no other charge, and r²SCAN+rVV10 takes HSE06's band edges.", "formation_energy_from_the_elements_in_mid_gap": {"about": "The guest comes from its element at 0 K, and any atom that it replaces returns to its own, so no compound limits their chemical potentials. The Fermi level is in the middle of HSE06's gap, and each method has its own lowest charge there. The elements have r²SCAN's structures and magnetic orders in each method, but for weak moments and moves worth under 0.05 eV, and any change that r²SCAN found in a larger supercell is added in each. Unless it's noted otherwise, the r²SCAN and rev-vdW-DF2 values are VASP's, shifted by our DFT code's difference from it on single points in r²SCAN. The HSE06 value comes from the same code and supercells as its levels, with no dispersion forces. The rev-vdW-DF2 value comes from single points in VASP on r²SCAN's structures and spins, at each charge within 0.5 eV of the lowest in r²SCAN. HSE06's and rev-vdW-DF2's formation energies haven't been checked against measurements. HSE06's value rests on elemental La, and a hybrid is poorly suited to a metal with partly filled d bands.", "r²SCAN+rVV10": {"program": "VASP, shifted towards our DFT code", "charge": 1, "energy_eV": -4.04}, "HSE06": {"program": "our DFT code", "charge": 1, "energy_eV": -4.11, "by_charge_with_fermi_level_at_valence_band_top_eV": {"+1": -4.47}}, "rev-vdW-DF2": {"program": "VASP, shifted towards our DFT code", "charge": 1, "energy_eV": -3.62}, "agreement": {"on_the_sign": "they agree", "spread_eV": 0.49, "spread_as_percent_of_the_mean_size": 12}}, "explaining_quantities": {"about": "These are for the first supercell, and the charges that came out stable, except those whose energy is only an estimate. Each functional relaxes from the last one's structure, and stops once it's predicted to gain under 8 meV more (16 in r²SCAN, after its first step), so distances may be a few hundredths of an Å off its own minimum, or still the last one's. One k-point can split bonds that should be equal, by as much as 6% for a soft centre in a narrow gap, and so a splitting of that size doesn't show a real distortion. A guest's move off its site may be false too. Orbitals are Kohn–Sham ones at the supercell's one k-point, which misses the band edges, and count from that functional's own valence-band top with no correction for the cell's charge, so they aren't transition levels. The nearest atoms needn't all be bonded.", "host_band_edges_on_r²SCAN+rVV10's_structure_with_the_mean_potentials_aligned": {"r²SCAN+rVV10": {"valence_band_top_eV": 0.0, "conduction_band_bottom_eV": 0.57}, "HSE06": {"valence_band_top_eV": -0.12, "conduction_band_bottom_eV": 0.6}}, "host_static_permittivity_in_r²SCAN_principal_values": [215.4, 215.4, 215.4], "r²SCAN+rVV10": {"moments_and_shares": "within VASP's atomic spheres", "nearest_atoms_of_the_replaced_atom_Å": {"Se": [3.07, 3.07, 3.07, 3.07, 3.07, 3.07]}, "by_charge": {"+1": {"nearest_atoms_Å": {"Se": [3.01, 3.02, 3.02, 3.02, 3.02, 3.03]}, "guest_off_its_site_Å": 0.01, "largest_move_of_a_host_atom_Å": 0.06, "the_cell's_moment_μB": 0, "highest_filled_orbital": {"eV": -0.39, "percent_on_the_guest": 1}, "lowest_empty_orbital": {"eV": 0.93, "percent_on_the_guest": 1}}}}, "HSE06": {"moments_and_shares": "Hirshfeld's and Voronoi's, in our DFT code", "nearest_atoms_of_the_replaced_atom_Å": {"Se": [3.07, 3.07, 3.07, 3.07, 3.07, 3.07]}, "by_charge": {"+1": {"nearest_atoms_Å": {"Se": [3.0, 3.0, 3.01, 3.01, 3.02, 3.02]}, "guest_off_its_site_Å": 0.0, "largest_move_of_a_host_atom_Å": 0.07, "the_cell's_moment_μB": 0, "highest_filled_orbital": {"eV": -0.44, "percent_on_the_guest": 1}, "lowest_empty_orbital": {"eV": 1.1, "percent_on_the_guest": 0}}}}, "DD-RSH-CAM": {"moments_and_shares": "Hirshfeld's and Voronoi's, in our DFT code", "nearest_atoms_of_the_replaced_atom_Å": {"Se": [3.07, 3.07, 3.07, 3.07, 3.07, 3.07]}, "by_charge": {"+1": {"nearest_atoms_Å": {"Se": [3.0, 3.01, 3.01, 3.02, 3.02, 3.02]}, "guest_off_its_site_Å": 0.0, "largest_move_of_a_host_atom_Å": 0.07, "the_cell's_moment_μB": 0, "highest_filled_orbital": {"eV": -0.47, "percent_on_the_guest": 1}, "lowest_empty_orbital": {"eV": 0.93, "percent_on_the_guest": 0}}}}}, "structure": {"host": {"relaxed_in": "r²SCAN+rVV10", "relaxed_by": "our DFT code", "cell": {"a": 6.141}, "sites": [["Pb", "4a", 0, 0, 0], ["Se", "4b", 0.5, 0.5, 0.5]], "starting_structure": "a measured one from the Crystallography Open Database"}, "defect_in_r²SCAN+rVV10": {"supercell_vectors_Å": [[9.211, 0.0, -9.211], [0.0, 9.211, -9.211], [9.211, 9.211, 0.0]], "the_16_nearest_atoms_from_the_guest_by_charge_Å": {"+1": [["Se", -0.01, -3.01, 0.0], ["Se", -0.02, 0.01, 3.02], ["Se", -0.01, 3.02, 0.0], ["Se", 3.02, 0.0, -0.02], ["Se", 0.02, 0.01, -3.02], ["Se", -3.03, 0.01, 0.01], ["Pb", 0.01, -3.1, -3.09], ["Pb", 3.09, -3.1, 0.01], ["Pb", -3.09, -3.1, 0.01], ["Pb", 0.0, -3.09, 3.1], ["Pb", 3.09, 3.12, 0.0], ["Pb", 0.0, 3.12, -3.1], ["Pb", 3.11, 0.01, -3.1], ["Pb", -0.01, 3.11, 3.1], ["Pb", 3.11, 0.01, 3.11], ["Pb", -3.11, 0.01, 3.11]]}}}, "notes": {"on all the methods": ["Charges from +1 to −1 were calculated, in a supercell of 54 atoms whose images lie 13.0 Å apart. There, at one mean-value k-point, away from Γ, VASP relaxed 13 defect structures with PBEsol, and then, with r²SCAN+rVV10, the best at each charge that the defect held. A relaxation stops, often at its first step in the second functional, once it is predicted to gain under 4 meV more in the first or 8 meV in the second (16 after its first step), and that gain is counted. One that runs out of steps may have up to 50 meV left. The size correction (after Kumagai and Oba) uses a static permittivity of over 200. Of the structures in PBEsol, 4 began from random distortions, at a charge of +1. Where PBEsol left other forms near the best there, the lowest few were relaxed in r²SCAN+rVV10 too. That stage found no clearly lower state that is counted.", "Only the nearest neighbours are listed, so longer bonds may be left out.", "Every value leaves out spin–orbit coupling, which in r²SCAN+rVV10 narrows the host's gap by 0.54 eV (95%).", "The host was relaxed with its symmetry kept. On a coarser k-mesh that both codes took, VASP's gap with the supercell's PAW files differs from our DFT code's in HSE06 by +0.020 eV (+2.7%), and in DD-RSH-CAM by +0.061 eV (+11.4%). The conduction-band bottom is set by our DFT code's gap, so depths below it from VASP's cells would change by as much against VASP's own.", "DD-RSH-CAM's share of exact exchange comes from the electronic permittivity in r²SCAN, and wasn't made self-consistent. Fitted to the screening in the random-phase approximation on r²SCAN's bands, its inverse range is 1.19 Å⁻¹.", "Spin–orbit coupling closes the host's gap in r²SCAN, or nearly does, and may invert its bands, so that gap's change may understate how far the edges move.", "The search can still miss a lower structure. In 91 settled defects of a random sample, twelve further random starting structures at each charge that they held lowered the least energy at some Fermi level by over 0.1 eV in 11, in r²SCAN's first supercell. The median of those falls was 0.4 eV (17% of the gap), and the largest 1.9 eV. Counting unstable charges too, 27 of 424 states fell by over 0.1 eV. This record's values include no such further random structures.", "To scale any error here, 0.1 eV is 14% of this crystal's gap in HSE06. The tests and other runs of ours that the methods' notes cite mostly used earlier builds of the programs."], "on r²SCAN+rVV10": ["Aligned by the mean electrostatic potential, HSE06's valence-band top lies 0.12 eV below r²SCAN+rVV10's, and its conduction-band bottom 0.03 eV above r²SCAN+rVV10's, whose gap is 0.57 eV with the supercell's settings. Unless it is said below, a deep level stays put while those edges move, so its depth changes by that edge's shift.", "With r²SCAN+rVV10, VASP also relaxed the states that are stable or nearly so in a larger supercell, of 128 atoms whose images lie 17.4 Å apart, and corrected them likewise. That changed their energies by +0.14 eV at +1. In that cell they and the perfect crystal were last relaxed with four k-points in place of one, which by itself changed their energies by up to 0.03 eV. The results include those changes, while the structures are the first cell's. Any other charge takes the change of the nearest one that was repeated. Counting from the valence-band top, the first cell alone gave (+1/0) shallow, under 0.01 eV from the conduction-band bottom by a hydrogen-like model. A still larger cell might move the formation energy by up to as much again, either way.", "The level (+1/0) is shallow: no deeper state of its electron was found by a search that began in PBEsol, and a hydrogen-like model with a calculated band mass of 0.17 free-electron masses binds it by under 0.01 eV.", "At a charge of +1, it has 6 Se at 3.02 Å, where Pb had 6 Se at 3.07 Å.", "Where La has a partly filled d or f shell, its levels are less sure, since r²SCAN misplaces such a shell. At a charge of −1 the extra electrons spread widely from each of the search's usual starting structures that settled in PBEsol, whose conduction band lies too low. So three distorted starting structures were relaxed again at a k-point where that band lies 0.86 eV higher. None gave a settled structure with those electrons localised in the gap. A DX centre isn't ruled out.", "With the Fermi level less than 0.53 eV above the valence-band top its energy is below zero, so it would form until it had pushed the Fermi level back.", "The chemical potentials rest on energies at 0 K in r²SCAN+rVV10, by our DFT code, of the elements, the host and any competing phases, each relaxed within its symmetry and searched for lower magnetic states in small cells. Those phases were picked from lists of known and predicted crystals by earlier calculations and learned potentials' estimates, so one may have been missed. Unmeasured cells that seem to be only the host with a little of the guest weren't counted.", "The potentials depend on a compound of which our lists have no measured structure. If it isn't really so stable, the defect would usually cost less."], "on HSE06": ["Our DFT code then relaxed the perfect cell and two of the defect's structures in HSE06, on the same lattice but without dispersion forces. The perfect cell's atoms hardly moved. The valence-band top is the perfect cell's highest level, moved by HSE06's step from its k-point to the true top, and the gap of 0.7 eV is HSE06's by our DFT code.", "At each structure's end our DFT code searched for a lower electronic state, with the net spin free. The atoms were held in that search, so it can miss a state that is lower only once they have moved. For the states that count it found none more than 0.03 eV lower.", "With r²SCAN+rVV10, VASP also relaxed the states that are stable or nearly so in a larger supercell, of 128 atoms whose images lie 17.4 Å apart, and corrected them likewise. That changed their energies by +0.14 eV at +1. In that cell they and the perfect crystal were last relaxed with four k-points in place of one, which by itself changed their energies by up to 0.03 eV. HSE06 wasn't run in that cell, and its energies at those charges are given the same changes. Any other charge takes the change of the nearest one that was repeated.", "As the Fermi level rises through the gap, the defect's charge goes from +1 to 0. (+1/0) is shallow: no deeper state of its electron was found, and a hydrogen-like model with a calculated band mass of 0.17 free-electron masses binds it by under 0.01 eV. No negative state was found to be stable in the gap.", "Counting from the valence-band top, the study from r²SCAN+rVV10's energies, in the same gap, has (+1/0) shallow, under 0.01 eV from the conduction-band bottom by a hydrogen-like model.", "At a charge of +1, it has 6 Se at 3.01 Å, where Pb had 6 Se at 3.07 Å.", "In HSE06 some of the charge is in a band at a charge of 0, so that state is left out.", "The defect's own relaxation in HSE06 gained 0.01 eV at +1.", "Where La has a partly filled d or f shell, its levels are less sure, since its starting structures and spins come from semilocal functionals, and a hybrid too can misplace such a shell. At a charge of −1 the extra electrons spread widely from each of the search's usual starting structures that settled in PBEsol, whose conduction band lies too low. So three distorted starting structures were relaxed again at a k-point where that band lies 0.86 eV higher. None gave a settled structure with those electrons localised in the gap. A DX centre isn't ruled out.", "These further numbers aren't settled. A state at a charge of 0 isn't counted, since some of the charge is in a band. If it is counted, then by HSE06's own states, at +1 and 0, (+1/0) lies 0.27 eV inside the conduction band. The energy of so spread an electron depends on the cell. At its one k-point, the perfect crystal's lowest empty level lies 0.36 eV above the conduction-band bottom, and the electron gains up to 0.08 eV by exchange with itself.", "A shallow level's depth isn't the hybrid's own, since the model takes the mass and permittivity that the study in r²SCAN used."], "on DD-RSH-CAM": ["Our DFT code then relaxed the perfect cell and two of the defect's structures in DD-RSH-CAM, on the same lattice but without dispersion forces. The perfect cell's atoms hardly moved. The valence-band top is the perfect cell's highest level, moved by DD-RSH-CAM's step from its k-point to the true top, and the gap of 0.5 eV is DD-RSH-CAM's by our DFT code. DD-RSH-CAM's share of exact exchange falls from 100% at short range to 6% at long range, which is the inverse of the crystal's electronic permittivity, and is half way between at 0.4 Å.", "At each structure's end our DFT code searched for a lower electronic state, with the net spin free. The atoms were held in that search, so it can miss a state that is lower only once they have moved. For the states that count it found none more than 0.03 eV lower.", "With r²SCAN+rVV10, VASP also relaxed the states that are stable or nearly so in a larger supercell, of 128 atoms whose images lie 17.4 Å apart, and corrected them likewise. That changed their energies by +0.14 eV at +1. In that cell they and the perfect crystal were last relaxed with four k-points in place of one, which by itself changed their energies by up to 0.03 eV. DD-RSH-CAM wasn't run in that cell, and its energies at those charges are given the same changes. Any other charge takes the change of the nearest one that was repeated.", "As the Fermi level rises through the gap, the defect's charge goes from +1 to 0. (+1/0) is shallow: no deeper state of its electron was found, and a hydrogen-like model with a calculated band mass of 0.17 free-electron masses binds it by under 0.01 eV. No negative state was found to be stable in the gap.", "Counting from the valence-band top, the study from r²SCAN+rVV10's energies, in HSE06's gap of 0.7 eV, has (+1/0) shallow, under 0.01 eV from the conduction-band bottom by a hydrogen-like model.", "At a charge of +1, it has 6 Se at 3.01 Å, where Pb had 6 Se at 3.07 Å.", "In DD-RSH-CAM some of the charge is in a band at a charge of 0, so that state is left out.", "The defect's own relaxation in DD-RSH-CAM gained 0.01 eV at +1.", "Where La has a partly filled d or f shell, its levels are less sure, since its starting structures and spins come from semilocal functionals, and a hybrid too can misplace such a shell. At a charge of −1 the extra electrons spread widely from each of the search's usual starting structures that settled in PBEsol, whose conduction band lies too low. So three distorted starting structures were relaxed again at a k-point where that band lies 0.86 eV higher. None gave a settled structure with those electrons localised in the gap. A DX centre isn't ruled out.", "These further numbers aren't settled. A state at a charge of 0 isn't counted, since some of the charge is in a band. If it is counted, then by DD-RSH-CAM's own states, at +1 and 0, (+1/0) lies 0.27 eV inside the conduction band. The energy of so spread an electron depends on the cell. At its one k-point, the perfect crystal's lowest empty level lies 0.36 eV above the conduction-band bottom, and the electron gains up to 0.10 eV by exchange with itself.", "A shallow level's depth isn't the hybrid's own, since the model takes the mass and permittivity that the study in r²SCAN used."]}, "run_times": ["HSE06 single point, with a search for lower states, in our DFT code (54 atoms): 208 s on 8 vCPUs (AMD EPYC).", "HSE06 relaxation, with a search for lower states, in our DFT code, 3 runs (54 atoms): 107 to 818 s each on 8 vCPUs (AMD EPYC, Intel Xeon).", "HSE06 band edges of the host in our DFT code (2 atoms): 6 s on 16 vCPUs (AMD EPYC).", "DD-RSH-CAM single point, with a search for lower states, in our DFT code (54 atoms): 393 s on 8 vCPUs (AMD EPYC).", "DD-RSH-CAM relaxation, with a search for lower states, in our DFT code, 3 runs (54 atoms): 129 to 1,028 s each on 8 vCPUs (AMD EPYC, Intel Xeon).", "DD-RSH-CAM band edges of the host in our DFT code (2 atoms): 6 s on 16 vCPUs (AMD EPYC).", "HSE06 single point of a reference in our DFT code, 2 runs (1 to 4 atoms): 15 to 62 s each on 8 vCPUs (AMD EPYC).", "r²SCAN+rVV10 single point, with a search for lower states, in our DFT code, 2 runs (54 atoms): 51 to 60 s each on 8 vCPUs (AMD EPYC).", "r²SCAN+rVV10 single point of a reference in our DFT code, 2 runs (1 to 4 atoms): 4 to 6 s each on 8 vCPUs (AMD EPYC)."]}